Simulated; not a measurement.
{"step": "W(CH3)6* → W(CH2)(CH3)5* + H*", "covered_by": "CH3*, 6 in the cell, or 4.8 a nm²", "face": "tetragonal WSi₂(112)", "about": "Part of a network of reactions for the thermal atomic layer deposition of WSi2 on itself. The slab was cut from the crystal at rev-vdW-DF2's lattice (a = 3.226, c = 7.858 Å), and is 8.4 Å thick, with its lowest 57% of atoms held and Si outermost. In rev-vdW-DF2 it had the lowest surface energy of 19 endings of 9 low-index faces that aren't polar, each in its smallest cell, at chemical potentials midway between those of the film's equilibria with its two neighbouring solids. In rev-vdW-DF2's tests of this slab with Cl, CO and an adatom, a finer k-mesh than the energies' moved an energy of adsorption by up to 0.005 eV (0.3%), a wider cell (where the site was the same) by 0.04 eV (2.4%), and more held layers by 0.09 eV (5.5%), where the percentages are of those energies' mean size. Its outer atoms shift off their symmetric places, in patterns that lie within 0.02 eV a cell of one another. The film is taken to be this form of the crystal, though it may grow in another, or be amorphous.", "method": "Plane-wave PAW DFT in our DFT code. rev-vdW-DF2 made the structures and vibrations, from starts that learned potentials proposed, and r²SCAN+rVV10, optB88-vdW and RPBE are single points on those structures. optB88-vdW is close kin to rev-vdW-DF2, so their agreement shows little. RPBE has no dispersion, so it binds large fragments too weakly, to the slab and to each other. A star marks what is adsorbed. Energies are electronic, with no zero-point energy unless they say so. PET-MAD ran with D3 dispersion. The slab is W24Si60, with its lowest 48 atoms held, in a cell of 1.24 nm² by 30 Å, with a dipole correction. Its k-mesh is 2×2 shifted for structures and 3×3 for energies, which are extrapolated from a Gaussian smearing of 0.2 eV. Each energy had a search for lower electronic states. rev-vdW-DF2's also tested for a magnet, and the other methods have spin only where it found one. In a bond or a structure the slab's atoms are marked (s) and the layer's (l), and z is from the slab's highest atom under the layer alone. Atoms count as bonded within 1.22 times the sum of their covalent radii plus 0.1 Å, and hollows of different stacking aren't told apart. Wavenumbers are with the slab held still, so by the reduced mass the stretch of a bond to one of its atoms is too low, by up to about half where that atom is much the lighter. The layer is held still too, so the stretch of a heavy atom's bond to one of its light atoms can be several times too low. The layer's copies are spectators, and whatever the equation names is added to them. Every structure has that same count, which stay whole on the slab but are arranged anew, and its energy is taken against the layer alone, as its own search arranged it, which needn't be the lowest way. What is added can squeeze the spectators into the rest of a small cell, which can cost more than on a wide face at this coverage. Only a metal atom that is added, bare or in a complex, may bond to spectators, and not if one of its ligands is their like. Any other bond to one counts as another species, and so as another step. Whether such a layer would form, or last at a process's temperature, isn't tested here. Each reactant and product is at its lowest found, in a cell of its own with the whole layer. But W(CH3)6* was sought by landing the free molecule, so a lower form may lie behind a barrier. A path may pass through such a form, and the values still count from the given one.", "the_layer_alone_in_rev-vdW-DF2": {"copies_by_their_bonds": {"C to 1 Si": 6}}, "search": "The learned potential PET-MAD began 18 scans and 40 guesses with the bonds half made, tried tops in 64 further arrangements of the spectators, and refined the lowest. DFT tried 3 of its lowest paths, and a lower one may exist. Moves between sites, of the spectators too, are taken to be faster than the step.", "known_errors": ["Against 15 barriers of small molecules on Ru, Rh, Ir and NiAl, derived from measurements (three are those of functionals that match molecular beams, one of them RPBE), the mean absolute error was 0.41 eV (46% of the mean size) in rev-vdW-DF2, 0.50 (55%) in r²SCAN+rVV10, 0.35 (39%) in optB88-vdW and 0.16 (18%) in RPBE. On average rev-vdW-DF2 put the 7 from the gas 0.56 eV (77%) too low, the 5 splittings on the surface 0.29 eV (31%) too low and the 3 recombinations 0.28 eV (22%) too high. In rev-vdW-DF2, 29 differences between them of over 0.2 eV (0.87 on average) were 58% off, and 86% had the right sign. So rev-vdW-DF2 missed our pass mark (0.2 eV and 25%, with differences under 50% off and 85% right in sign). RPBE met it. Trends between faces are barely tested. No measured case had a halogen, a precursor or a large ligand, or was on Mo or a silicide.", "In all 26 whole reactions that were checked against tabulated enthalpies (of metal halides, carbonyls and RuO₄), all four methods put the way from the gaseous precursor to the film too far uphill, by a mean 1.6 to 1.9 eV a molecule (47% to 57% of the mean size). Their spread doesn't show this error, and how it's shared among the steps is unknown.", "That check is of clean faces. Among spectators only two values were checked, water's binding among O on Ru and CO's barrier to burning among O on Rh (with 0.44 of a layer, against the measured 0.5), and the mean absolute error was 0.18 eV (20% of the mean size) in rev-vdW-DF2, 0.33 (37%) in r²SCAN+rVV10, 0.18 (21%) in optB88-vdW and 0.27 (30%) in RPBE. These are too few for a pass.", "A lower arrangement may exist. A fragment that is no step's reactant has seldom had such a start.", "It found one for 1 of the 2 that had none.", "In 14 random cases with no spin in the narrower cells, VASP's r²SCAN+rVV10 gave the saddles' heights over their two ends within 0.008 eV of this program's on average (1.0% of their mean size), and 0.04 eV at worst."], "outcome": "The top is a saddle that was converged on DFT's forces, with a negative curvature along its mode. DFT relaxations from its two sides gave the structures before and after it. Those could stop at 0.05 eV/Å, so either may be a shelf and no true minimum.", "top_above_the_reactants_eV": {"covered": {"rev-vdW-DF2": 2.3, "r²SCAN+rVV10": 2.35, "optB88-vdW": 2.24, "RPBE": 2.95, "range": "0.71 eV, 29% of their mean size (0.11 eV without RPBE)"}}, "top_above_the_free_molecule_eV": {"covered": {"rev-vdW-DF2": 1.95, "r²SCAN+rVV10": 1.96, "optB88-vdW": 1.74, "RPBE": 3.11, "range": "1.37 eV, 63% of their mean size (0.22 eV without RPBE)", "signs": "agree"}}, "rates": {"about": "By transition-state theory, at kT/h over the highest in free energy of the top and the two sides, with no tunnelling, diffusion or count of equivalent paths. Where two fragments meet, a constant is per site, and is to be multiplied by both coverages. The adsorbate's atoms vibrate harmonically on a rigid slab, with imaginary modes and those under 50 cm⁻¹ raised to that, which understates the entropy of what is loosely bound. They leave out the layer's own vibrations and the entropy of its arrangements. The products apart have no energy here, so no rise to them is counted.", "°C": [200, 300, 400], "forward": {"rev-vdW-DF2_zero_point_change_to_the_top_eV": -0.19, "rev-vdW-DF2_prefactor_over_the_top_at_300_°C_per_s": "3.5e+12", "log10_rate_constant_per_s": {"rev-vdW-DF2": [-10.0, -6.0, -3.1], "r²SCAN+rVV10": [-10.5, -6.4, -3.5], "optB88-vdW": [-9.3, -5.5, -2.7], "RPBE": [-16.9, -11.7, -8.0], "range": [7.6, 6.2, 5.3], "range_without_RPBE": [1.2, 0.9, 0.8]}}, "from_the_gas": {"about": "Of an ideal gas that is trapped at every collision, and then either leaves or takes this step, on 15 sites a nm². It assumes a free way to where the path begins, which may be a ready hole in the layer, so the real chance may be orders of magnitude lower.", "collisions_per_site_and_s_at_10_Pa": [4900.0, 4400.0, 4100.0], "log10_chance_per_collision_if_the_way_in_is_free": {"rev-vdW-DF2": [-23.5, -20.0, -17.4], "r²SCAN+rVV10": [-23.6, -20.1, -17.5], "optB88-vdW": [-21.2, -18.1, -15.8], "RPBE": [-35.9, -30.2, -26.1], "range": [14.7, 12.1, 10.3], "range_without_RPBE": [2.4, 2.0, 1.7]}}}, "in_rev-vdW-DF2": {"apart": {"W(CH3)6*": "it lies clear of the slab", "H*": "H to 1 W"}, "along_the_path": {"before": {"eV_against_the_top_on_the_structures_mesh": -2.23, "parting_C18–H20_Å": 1.11, "bonded": "it lies clear of the slab"}, "top": {"eV_against_the_top_on_the_structures_mesh": 0.0, "parting_C18–H20_Å": 2.23, "bonded": "H to 1 Si"}, "after": {"eV_against_the_top_on_the_structures_mesh": -0.3, "parting_C18–H20_Å": 4.05, "bonded": "H to 1 Si"}}, "at_the_top": {"bonds_to_the_slab_Å": {"H20–Si(s)": [1.58]}, "own_bonds_Å": {"W1–C2": 2.17, "W1–C6": 2.13, "W1–C10": 2.24, "W1–C14": 2.22, "W1–C18": 2.02, "W1–C22": 2.17}, "bader_charge_e": -0.71, "bader_charges_e": {"W1": 1.97, "C2": -0.37, "C6": -0.37, "C10": -0.25, "C14": -0.27, "C18": -0.51, "C22": -0.28}, "work_function_eV": {"the_layer_alone": 4.12, "with_it": 4.97}, "moment_of_the_cell_μB": 0.53, "wavenumbers_cm-1": "408i 27 28 47 57 73 83 95 136 165 193 197 209 214 226 238 259 295 334 358 364 422 431 436 464 484 503 540 587 606 626 640 659 679 688 705 718 775 794 800 823 1139 1156 1166 1167 1200 1302 1366 1368 1374 1381 1389 1395 1402 1409 1426 1430 1520 2904 2907 2915 2917 2924 2940 2966 2981 2991 2994 3000 3020 3025 3026 3036 3048 3058", "to_the_nearest_spectators_Å": ["H5–H(l) 2.07", "H21–H(l) 2.35", "H19–H(l) 2.38"]}}, "notes": ["The clean face's top is no saddle.", "In RPBE the reactant lies above the free molecule at this structure, so barriers and rates from that state mean little there."], "run_times": ["a search for a fragment's layers with the learned potential PET-MAD (156 atoms): 7,983 s on 16 vCPUs (AMD EPYC).", "anneals by molecular dynamics, and relaxations with a learned potential, and not DFT (108 atoms): 103 s on one shared H100.", "relaxations with a learned potential, and not DFT (108 atoms): 1 s on one shared H100.", "rev-vdW-DF2 relaxation of a slab in our DFT code, 2 runs (108 atoms): 108 to 119 s each on 16 vCPUs (AMD EPYC, Intel Xeon).", "rev-vdW-DF2 single point on a slab in our DFT code, with a search for lower electronic states, 4 runs (108 to 133 atoms): 25 to 876 s each on 16 vCPUs (AMD EPYC, Intel Xeon).", "a search for a fragment's poses with the learned potential PET-MAD (109 atoms): 964 s on 16 vCPUs (AMD EPYC).", "a search for a step's saddles with the learned potential PET-MAD, 2 runs (109 to 133 atoms): 3,078 to 3,461 s each on 16 vCPUs (AMD EPYC, Intel Xeon).", "a search for a fragment's poses among spectators with the learned potential PET-MAD (133 atoms): 1,288 s on 16 vCPUs (Intel Xeon).", "rev-vdW-DF2 search for a saddle and its ends in our DFT code, with the learned potential PET-MAD choosing the steps (133 atoms): 2,037 s on 16 vCPUs (AMD EPYC).", "r²SCAN+rVV10 single point on a slab in our DFT code, with a search for lower electronic states (108 atoms): 475 s on 16 vCPUs (Intel Xeon).", "optB88-vdW single point on a slab in our DFT code, with a search for lower electronic states (108 atoms): 44 s on 16 vCPUs (AMD EPYC).", "RPBE single point on a slab in our DFT code, with a search for lower electronic states (108 atoms): 70 s on 16 vCPUs (Intel Xeon).", "r²SCAN+rVV10 single point on a slab in our DFT code, with a search for lower electronic states (133 atoms): 292 s on 32 vCPUs (Intel Xeon).", "optB88-vdW single point on a slab in our DFT code, with a search for lower electronic states (133 atoms): 352 s on 32 vCPUs (Intel Xeon).", "RPBE single point on a slab in our DFT code, with a search for lower electronic states (133 atoms): 183 s on 32 vCPUs (AMD EPYC).", "rev-vdW-DF2 force constants of an adsorbate by finite differences in our DFT code, 5 runs (133 atoms): 444 to 1,718 s each on 16 vCPUs (AMD EPYC, Intel Xeon)."]}